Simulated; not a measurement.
{"formula": "Y2SnSe", "space_group": "R-3m", "property": "electric field gradients and quadrupole couplings", "method": {"name": "r²SCAN+rVV10", "program": "dft", "known_error": "In our tests on 74 crystals, 83 quadrupole couplings of various elements lay typically 10% from the measured ones, and within 25% four times in five, though small ones can be far off."}, "notes": ["The gradients are for atoms at rest. Vzz is the tensor's principal value of largest size.", "Spin–orbit coupling is left out, which can move the gradients at and beside Sn. In our tests it moved some heavy elements' by next to nothing, and Bi's in Bi₂Se₃ by over half."], "caution": "Some of these results are doubtful; see the notes after them.", "structure": {"cell": {"a": 4.226, "c": 20.931}, "sites": [["Y", "6c", 0, 0, 0.2485], ["Sn", "3a", 0, 0, 0], ["Se", "3b", 0, 0, 0.5]], "relaxed_in": "r²SCAN+rVV10", "starting_structure": "a calculated one from the Alexandria database"}, "values": {"sites": {"Y": {"Vzz_1e21_V_per_m2": 0.77, "asymmetry": 0.0}, "Sn": {"Vzz_1e21_V_per_m2": -2.79, "asymmetry": 0.0}, "Se": {"Vzz_1e21_V_per_m2": -4.42, "asymmetry": 0.0, "Vzz_axis": "along c"}}}, "ground_state": {"method": "r²SCAN+rVV10", "program": "dft", "energy_above_hull_meV_per_atom": 35, "magnetic_order": "none"}, "notes_on_the_results": {"notes": ["By Löwdin's projections, Se's p orbital along the axis of Vzz holds 1.58 electrons, and the two across it 1.57 each on average. These counts move charge from anions to cations, so they compare only between sites with like neighbours, and to about 0.03 electron. In our tests an imbalance of under 0.2 electron followed the gradient poorly.", "At Y and Sn, a coarser mesh of k-points may change the gradient by up to a quarter, or by 0.04 × 10²¹ V/m² where it is small.", "The remaining notes are on the crystal's structure and ground state.", "Another structure of this formula, one from Alexandria in space group I4_1/amd, lies 33 meV per atom below the crystal."]}, "run_times": {"this_property": ["r²SCAN+rVV10 single point with electric field gradients, 2 runs (4 atoms): 10 s (4,000 k-points) and 19 s (10,584 k-points) on 16 vCPUs (Intel Xeon).", "r²SCAN+rVV10 single point (4 atoms, 2,048 k-points): 25 s on 4 vCPUs (Intel Xeon).", "Together these used 9.4 vCPU-minutes."]}}